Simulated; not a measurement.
{"material": "Pt(111) on YF₃(001) (β-YF₃ structure)", "family": "metal films on oxides and halides", "design": {"metal": "Pt(111)", "substrate": "YF3(001)"}, "interface": "Pt(111) on YF₃(001) (β-YF₃ structure)", "metal_structure": "fcc", "model": "A clean film on a clean face, at 0 K. It is strained to a common cell with at least six of its atoms to a layer, and never to a smaller one or a multiple of that, even where the two lattices match, so it usually meets the face at many different sites. The work of adhesion is the work to part them, or twice the metal's surface energy if that is less. The contact angle follows from it by the Young–Dupré equation.", "method": "r²SCAN+rVV10 with PAW at 450 eV, in the DFT code. The learned potential PET-MAD searched for the face's reconstruction and the film's placing, and DFT relaxed the lowest that it found, with the ceramic's lower half held and the film's outer layers rigid. There is no dipole correction. Each material's crystal and surface energy, and an insulator's band edges, were calculated once beforehand, and aren't among this design's timed runs.", "check_against_measurements": {"summary": "The work of adhesion was compared with published wetting, mostly read at second hand (Harding 1970, Ogino 1973, Li 1992, Gladkikh 2015, and others). Nearly all is of liquid drops, whose works were divided by 0.78, the median ratio of the liquids' measured tensions to the calculated surface energies. On 46 pairs, changes were 0.73 J/m² off, against 0.84 for predicting none, but changes of substrate alone were no better than predicting none, and Fe, Co and Ni on silica came out about 1 J/m² too low. So the least change is supported only for a change of metal. A single contact angle, fitted to all pairs, does better, at 0.60. Pairs that reacted in the laboratory were left out, though some are allowed here, such as Ti on MgO. The angle was not scored, and the height and the barrier are unchecked. Three pairs that were found later, on Y₂O₃ and BaTiO₃, were missed by 0.4 to 0.6 J/m², and leave those figures nearly as they are. Only 16 of the listed crystals were compared, so the rest are unchecked, as are films of Sb, Bi and compounds.", "properties": {"work of adhesion": {"bar": "missed, with an error in a change of 0.73 J/m² where at most 0.45 was allowed, and 73% of signs right where 80% were needed", "least_change_taken_as_resolved": "0.8 J/m²"}}, "failed": {"a work of adhesion's change between two substrates": "an error in a change of 0.68 J/m², against a bar of 0.45 and 0.60 for predicting no change"}}, "known_limit": "The work to part is the strained film's, while the metal's surface energy is the unstrained one. The contact angle, the cap on the work of adhesion and any interface energy therefore mix the two, and may be biased where the strain changes the film's area by over 5%, as it does in this cell. The size of that bias wasn't calculated.", "work_of_adhesion_J_per_m2": 0.66, "work_to_part_J_per_m2": 0.66, "work_to_part_before_sides_relax_J_per_m2": 0.79, "work_to_part_by_PET_MAD_J_per_m2": 0.38, "given_back_as_sides_relax_J_per_m2": {"film": 0.01, "ceramic": 0.12}, "contact_angle_degrees": 133, "metal_surface_energy_J_per_m2": 2.1, "ceramic_surface_energy_mean_of_both_faces_J_per_m2": 1.05, "first_layer_above_highest_ceramic_atom_angstrom": 2.29, "first_layer_to_nearest_ceramic_atom": {"Pt–F": {"least_angstrom": 2.31, "mean_angstrom": 3.05, "film_atoms": 14, "film_atoms_near_the_least": 3, "near_means_within_angstrom": 0.35}, "Pt–Y": {"least_angstrom": 2.95, "mean_angstrom": 3.67, "film_atoms": 14, "film_atoms_near_the_least": 2, "near_means_within_angstrom": 0.35}}, "in_the_top_angstrom_of_a_cell_of_the_bare_face": "3 F and 1 Y", "area_angstrom2": 87.0, "film_principal_strains": [0.0006, -0.0689], "angle_as_laid_between_film_shortest_in_plane_bond_and_face_shortest_repeat_degrees": 10.2, "k_mesh": [4, 2, 1], "electron_barrier_with_HSE06_edges_eV": 5.59, "ceramic_HSE06_gap_on_its_mesh_eV": 10.32, "barrier_range_over_the_middle_atoms_eV": 1.16, "barrier_definition": "The bulk's HSE06 conduction edge, lined up on the electrostatic potential at the slab's middle atoms, less the slab's r²SCAN+rVV10 Fermi level. The range is the span of those atoms' line-ups. That span is between single sites of a thin, relaxed slab, and isn't the mean's error. In 173 test designs the innermost atoms alone moved the mean by at most about 0.25 eV.", "bulk_HSE06_and_r2SCAN_edges_seconds_on_16_CPUs": 31, "crystals": ["YF₃ is indexed in Pnma, with a = 6.364 Å, b = 6.838 Å, c = 4.347 Å, as DFT relaxed it. It started from the Crystallography Open Database's entry 4124705, which PET-MAD relaxed first."], "structure_relaxed_by_PET_MAD": {"cell_angstrom": [[0.0, 6.838, 0.0], [-12.729, 0.0, 0.0], [0.0, 0.0, 28.635]], "elements": ["F", "F", "F", "F", "F", "F", "Y", "Y", "Y", "Y", "F", "F", "F", "F", "F", "F", "F", "F", "F", "F", "F", "F", "Y", "Y", "Y", "Y", "F", "F", "F", "F", "F", "F", "F", "F", "F", "F", "F", "F", "Y", "Y", "Y", "Y", "F", "F", "F", "F", "F", "F", "F", "F", "F", "F", "F", "F", "Y", "Y", "Y", "Y", "F", "F", "F", "F", "F", "F", "Pt", "Pt", "Pt", "Pt", "Pt", "Pt", "Pt", "Pt", "Pt", "Pt", "Pt", "Pt", "Pt", "Pt", "Pt", "Pt", "Pt", "Pt", "Pt", "Pt", "Pt", "Pt", "Pt", "Pt", "Pt", "Pt", "Pt", "Pt", "Pt", "Pt", "Pt", "Pt", "Pt", "Pt", "Pt", "Pt", "Pt", "Pt", "Pt", "Pt", "Pt", "Pt", "Pt", "Pt", "Pt", "Pt", "Pt", "Pt", "Pt", "Pt", "Pt", "Pt", "Pt", "Pt", "Pt", "Pt"], "positions_angstrom": [[-3.843, 3.184, 5.501], [-10.208, 3.184, 5.501], [-3.842, 0.232, 5.5], [-10.207, 0.232, 5.5], [-6.093, 5.128, 6.167], [-12.457, 5.128, 6.167], [-2.383, 1.709, 6.3], [-8.748, 1.709, 6.3], [-3.988, 5.128, 6.665], [-10.352, 5.128, 6.665], [-0.283, 1.709, 6.825], [-6.647, 1.709, 6.825], [-2.026, 3.858, 6.897], [-8.39, 3.858, 6.897], [-2.026, 6.398, 6.897], [-8.39, 6.398, 6.897], [-5.208, 3.779, 8.04], [-11.573, 3.779, 8.04], [-5.208, 6.478, 8.039], [-11.573, 6.478, 8.039], [-3.347, 1.71, 8.199], [-9.711, 1.71, 8.199], [-0.738, 5.129, 8.245], [-7.102, 5.129, 8.245], [-5.532, 1.71, 8.853], [-11.897, 1.71, 8.853], [-3.043, 5.129, 8.955], [-9.408, 5.129, 8.955], [-1.056, 2.987, 9.094], [-7.421, 2.987, 9.094], [-1.056, 0.432, 9.094], [-7.421, 0.432, 9.094], [-4.21, 2.99, 10.276], [-10.581, 2.993, 10.27], [-4.218, 0.429, 10.272], [-10.568, 0.427, 10.27], [-6.123, 5.102, 10.415], [-12.478, 5.156, 10.415], [-2.346, 1.71, 10.546], [-8.714, 1.711, 10.548], [-3.908, 5.122, 11.111], [-10.274, 5.137, 11.113], [-0.116, 1.72, 11.141], [-6.493, 1.704, 11.136], [-2.009, 3.813, 11.299], [-8.406, 3.838, 11.256], [-2.027, 6.428, 11.237], [-8.385, 6.443, 11.328], [-5.159, 3.848, 12.568], [-11.551, 3.884, 12.528], [-5.207, 6.378, 12.521], [-11.499, 6.406, 12.573], [-3.393, 1.694, 12.54], [-9.759, 1.72, 12.539], [-0.769, 5.185, 12.631], [-7.131, 5.069, 12.646], [-5.488, 1.686, 13.086], [-11.848, 1.735, 13.098], [-2.871, 5.16, 13.236], [-9.206, 5.088, 13.326], [-0.826, 3.176, 13.714], [-7.261, 2.998, 13.528], [-0.863, 0.404, 13.524], [-7.195, 0.251, 13.732], [-2.635, 8.364, 16.054], [-1.734, 12.764, 16.045], [-0.814, 10.321, 16.037], [-5.337, 8.861, 16.034], [-4.442, 6.416, 16.016], [-3.538, 10.808, 16.028], [-8.071, 9.351, 16.021], [-7.163, 6.894, 16.037], [-6.245, 11.292, 16.01], [-10.81, 9.83, 15.96], [-9.912, 7.392, 16.012], [-9.015, 11.78, 15.997], [-12.638, 7.866, 16.084], [-11.718, 12.274, 16.011], [-2.982, 9.642, 18.475], [-2.057, 7.198, 18.49], [-1.143, 11.584, 18.439], [-5.707, 10.143, 18.488], [-4.788, 7.687, 18.482], [-3.882, 12.084, 18.474], [-8.43, 10.626, 18.444], [-7.526, 8.185, 18.455], [-6.617, 12.592, 18.432], [-11.149, 11.105, 18.464], [-10.239, 8.666, 18.458], [-9.341, 6.22, 18.46], [-12.962, 9.156, 18.477], [-12.052, 6.708, 18.488], [-3.262, 10.926, 20.869], [-2.353, 8.484, 20.869], [-1.444, 6.041, 20.869], [-5.99, 11.414, 20.869], [-5.081, 8.972, 20.869], [-4.172, 6.53, 20.869], [-8.718, 11.903, 20.869], [-7.808, 9.46, 20.869], [-6.899, 7.018, 20.869], [-11.445, 12.391, 20.869], [-10.536, 9.949, 20.869], [-9.627, 7.507, 20.869], [-13.264, 10.437, 20.869], [-12.354, 7.995, 20.869], [-3.868, 7.995, 23.135], [-2.959, 12.391, 23.135], [-2.05, 9.949, 23.135], [-6.596, 8.484, 23.135], [-5.687, 6.041, 23.135], [-4.778, 10.437, 23.135], [-9.324, 8.972, 23.135], [-8.414, 6.53, 23.135], [-7.505, 10.926, 23.135], [-12.051, 9.46, 23.135], [-11.142, 7.018, 23.135], [-10.233, 11.414, 23.135], [-13.87, 7.507, 23.135], [-12.96, 11.903, 23.135]]}, "structure_relaxed_by_DFT": {"cell_angstrom": [[0.0, 6.838, 0.0], [-12.729, 0.0, 0.0], [0.0, 0.0, 28.635]], "elements": ["F", "F", "F", "F", "F", "F", "Y", "Y", "Y", "Y", "F", "F", "F", "F", "F", "F", "F", "F", "F", "F", "F", "F", "Y", "Y", "Y", "Y", "F", "F", "F", "F", "F", "F", "F", "F", "F", "F", "F", "F", "Y", "Y", "Y", "Y", "F", "F", "F", "F", "F", "F", "F", "F", "F", "F", "F", "F", "Y", "Y", "Y", "Y", "F", "F", "F", "F", "F", "F", "Pt", "Pt", "Pt", "Pt", "Pt", "Pt", "Pt", "Pt", "Pt", "Pt", "Pt", "Pt", "Pt", "Pt", "Pt", "Pt", "Pt", "Pt", "Pt", "Pt", "Pt", "Pt", "Pt", "Pt", "Pt", "Pt", "Pt", "Pt", "Pt", "Pt", "Pt", "Pt", "Pt", "Pt", "Pt", "Pt", "Pt", "Pt", "Pt", "Pt", "Pt", "Pt", "Pt", "Pt", "Pt", "Pt", "Pt", "Pt", "Pt", "Pt", "Pt", "Pt", "Pt", "Pt", "Pt", "Pt"], "positions_angstrom": [[-3.843, 3.184, 5.501], [-10.208, 3.184, 5.501], [-3.842, 0.232, 5.5], [-10.207, 0.232, 5.5], [-6.093, 5.128, 6.167], [-12.457, 5.128, 6.167], [-2.383, 1.709, 6.3], [-8.748, 1.709, 6.3], [-3.988, 5.128, 6.665], [-10.352, 5.128, 6.665], [-0.283, 1.709, 6.825], [-6.647, 1.709, 6.825], [-2.026, 3.858, 6.897], [-8.39, 3.858, 6.897], [-2.026, 6.398, 6.897], [-8.39, 6.398, 6.897], [-5.208, 3.779, 8.04], [-11.573, 3.779, 8.04], [-5.208, 6.478, 8.039], [-11.573, 6.478, 8.039], [-3.347, 1.71, 8.199], [-9.711, 1.71, 8.199], [-0.738, 5.129, 8.245], [-7.102, 5.129, 8.245], [-5.532, 1.71, 8.853], [-11.897, 1.71, 8.853], [-3.043, 5.129, 8.955], [-9.408, 5.129, 8.955], [-1.056, 2.987, 9.094], [-7.421, 2.987, 9.094], [-1.056, 0.432, 9.094], [-7.421, 0.432, 9.094], [-4.213, 2.99, 10.27], [-10.583, 2.994, 10.261], [-4.225, 0.428, 10.269], [-10.572, 0.424, 10.264], [-6.128, 5.104, 10.414], [-12.481, 5.158, 10.41], [-2.346, 1.708, 10.527], [-8.714, 1.709, 10.528], [-3.903, 5.119, 11.1], [-10.266, 5.136, 11.098], [-0.116, 1.724, 11.135], [-6.496, 1.697, 11.124], [-2.003, 3.809, 11.286], [-8.406, 3.836, 11.243], [-2.029, 6.426, 11.215], [-8.386, 6.441, 11.324], [-5.155, 3.844, 12.552], [-11.546, 3.885, 12.5], [-5.193, 6.369, 12.51], [-11.484, 6.406, 12.56], [-3.388, 1.696, 12.517], [-9.758, 1.723, 12.51], [-0.764, 5.191, 12.599], [-7.127, 5.06, 12.631], [-5.482, 1.678, 13.074], [-11.838, 1.742, 13.094], [-2.863, 5.163, 13.198], [-9.197, 5.07, 13.31], [-0.81, 3.206, 13.704], [-7.264, 2.982, 13.487], [-0.859, 0.41, 13.469], [-7.181, 0.226, 13.706], [-2.656, 8.411, 16.01], [-1.766, 12.81, 16.021], [-0.838, 10.371, 16.016], [-5.354, 8.911, 15.998], [-4.458, 6.466, 15.993], [-3.566, 10.859, 15.987], [-8.098, 9.412, 15.988], [-7.196, 6.953, 16.018], [-6.262, 11.345, 16.0], [-10.826, 9.881, 15.962], [-9.936, 7.447, 15.978], [-9.042, 11.841, 15.961], [-12.67, 7.91, 16.041], [-11.736, 12.323, 15.995], [-2.997, 9.636, 18.422], [-2.077, 7.193, 18.441], [-1.166, 11.583, 18.402], [-5.729, 10.133, 18.448], [-4.811, 7.686, 18.432], [-3.903, 12.078, 18.42], [-8.449, 10.613, 18.404], [-7.54, 8.174, 18.403], [-6.633, 12.577, 18.411], [-11.166, 11.098, 18.419], [-10.263, 8.656, 18.418], [-9.356, 6.211, 18.401], [-12.984, 9.153, 18.436], [-12.075, 6.702, 18.443], [-3.247, 10.902, 20.812], [-2.338, 8.459, 20.812], [-1.429, 6.017, 20.812], [-5.975, 11.39, 20.812], [-5.066, 8.948, 20.812], [-4.156, 6.506, 20.812], [-8.702, 11.878, 20.812], [-7.793, 9.436, 20.812], [-6.884, 6.994, 20.812], [-11.43, 12.367, 20.812], [-10.521, 9.925, 20.812], [-9.612, 7.482, 20.812], [-13.248, 10.413, 20.812], [-12.339, 7.971, 20.812], [-3.853, 7.971, 23.078], [-2.944, 12.367, 23.078], [-2.035, 9.925, 23.078], [-6.581, 8.459, 23.078], [-5.672, 6.017, 23.078], [-4.762, 10.413, 23.078], [-9.308, 8.948, 23.078], [-8.399, 6.506, 23.078], [-7.49, 10.902, 23.078], [-12.036, 9.436, 23.078], [-11.127, 6.994, 23.078], [-10.218, 11.39, 23.078], [-13.854, 7.482, 23.078], [-12.945, 11.878, 23.078]]}, "run_times": ["search of a film's placings with PET-MAD (120 atoms): 114 s on 16 vCPUs (AMD EPYC).", "r²SCAN+rVV10 relaxation of a slab, 5 runs (56 to 120 atoms): 64 to 234 s each on 16 vCPUs (AMD EPYC).", "r²SCAN+rVV10 levels of a slab (120 atoms): 87 s on 16 vCPUs (AMD EPYC)."]}